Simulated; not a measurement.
{"formula": "MgTe", "space_group": "R-3m", "property": "relaxed structure and formation energy", "method": {"name": "r²SCAN+rVV10", "program": "dft", "known_error": "On layered crystals in our tests, it missed measured formation enthalpies by 0.08 eV per atom and volumes by 1.9% on average. Its competing phases and elements may have used any of our builds. Put on one zero, their energies agreed within 0.13 meV per atom in nine of ten, but about one magnetic run in fifty ended in another state."}, "notes": ["A learned potential took the relaxation's first steps, and DFT finished it. No distortion of lower symmetry was looked for, except any that an order of spins or orbitals brings, so the crystal may be unstable against one.", "The values with spin–orbit coupling rest on a further run, with no atom moved. All the others leave it out.", "The hull is built from a list of measured and predicted phases of these elements, in the same method. Most of those were relaxed by a learned potential and then loosely by DFT, which in a few left the potential's cell as it was.", "The formation energy is relative to hcp Mg and trigonal Te.", "The gap in r²SCAN+rVV10 is typically 20 to 30% too narrow, by our tests."], "caution": "Some of these results are doubtful; see the notes after them.", "values": {"formation_energy_eV_per_atom": -0.936, "energy_above_hull_meV_per_atom": 93, "cohesive_energy_eV_per_atom": 3.1, "band_gap_eV": 2.96, "gap_is_direct": false, "least_direct_gap_eV": 3.06, "density_g_per_cm3": 3.45, "volume_Å3_per_atom": 36.59, "magnetic_order": "none", "formation_energy_with_spin_orbit_eV_per_atom": -0.927, "band_gap_with_spin_orbit_eV": 2.87, "least_direct_gap_with_spin_orbit_eV": 2.9, "dimensions_of_bonding": 2, "is_polar": false, "nearest_neighbours_Å": {"Mg–Te": 2.78}, "neighbours": {"Mg": "4 Te (3 at 2.78 and 1 at 2.89 Å) [MgTe₄ tetrahedron, angles 106 to 112°]", "Te": "4 Mg (3 at 2.78 and 1 at 2.89 Å)"}, "shortest_distances_of_other_pairs_Å": {"Mg–Mg": 3.41}, "lowest_mixture_of_other_formulas": [{"formula": "MgTe2", "space_group": "Pa-3", "share_of_atoms": 0.75, "formation_energy_eV_per_atom": -0.716, "structure_is_from": "the Materials Project"}, {"formula": "Mg", "share_of_atoms": 0.25}], "energy_above_that_mixture_meV_per_atom": -399}, "measured": ["Measured on MgTe (phase not stated): band gap 3.6 eV.", "Measured on MgTe (F-43m): band gap 3.6 eV.", "Measured on MgTe (phase not stated): band gap 3.49 eV.", "Measured on MgTe (zincblende, F-43m): band gap 3.4 eV (direct, low temperature).", "Measured on MgTe (F-43m): band gap 3.5 eV (quoted in the Experimental column of Table 1).", "Measured on MgTe (phase not stated): cohesive energy 132 kcal/mol (four-coordinate structure).", "Measured on MgTe (phase not stated): cohesive energy 571 kJ/mol (heats of formation).", "Measured on MgTe (phase not stated): cohesive energy 2.86 eV per atom (heats of formation).", "Measured on MgTe (hexagonal, P63mc): density 3.86 g/cm³.", "Measured on MgTe (phase not stated): density 3.86 g/cm³.", "Measured on MgTe (phase not stated): density 3.86 g/cm³ (hexagonal).", "Measured on MgTe (wurtzite, P63mc): formation enthalpy -1.084 eV/atom (298 K).", "Measured on MgTe (wurtzite, P63mc): formation enthalpy -209.2 kJ/mol (298 K).", "Measured on MgTe (phase not stated): formation enthalpy -50 kcal/mol, or -1.08 eV/atom (298 K).", "Measured on MgTe (P63mc): volume 33.00 Å³/atom (diffraction).", "Measured on MgTe (P63mc): volume 32.42 Å³/atom (diffraction)."], "structure": {"cell": {"a": 4.628, "c": 23.667}, "sites": [["Mg", "6c", 0, 0, 0.2113], ["Te", "6c", 0, 0, 0.0892]], "relaxed_in": "r²SCAN+rVV10", "before_relaxation": {"source": "a calculated one from the Alexandria database", "space_group": "R-3m", "cell": {"a": 4.677, "c": 25.088}, "sites": [["Mg", "6c", 0, 0, 0.2091], ["Te", "6c", 0, 0, 0.0928]]}}, "notes_on_the_results": {"notes": ["In a separate calculation of its elastic constants at 0 K, a strain lowered the structure's energy, so it came out mechanically unstable. These values are for it undistorted.", "Through its 4 Te, Mg shares edges with 3 Mg, and corners with 6 Mg (Mg–Te–Mg 112°).", "The strongest bonds, judged by their lengths, form layers, and the shortest contact between those is Te–Te at 4.22 Å.", "The crystal lies 93 meV per atom above another structure of this formula, a measured one (COD 1538744) in space group P6_3mc. That structure has a formation energy of −1.029 eV per atom and 33.2 Å³ per atom, and is listed with 4 atoms in its primitive cell. On its own mesh of k-points, that structure's gap is 3.2 eV in r²SCAN+rVV10.", "No moments survive from a start with parallel spins.", "The band gap is indirect, from a point near k = (0.1, 0.1, 0) to Γ. At their nearest, the two edges' k-points lie 0.26 Å⁻¹ apart. The least direct gap lies at Γ. Here k is in the reciprocal axes of the conventional cell."]}, "run_times": {"relaxation_and_ground_state": ["The learned potential PET-MAD, first guess at the structure, which DFT may not use (4 atoms): 9 s on 4 vCPUs (Intel Xeon).", "r²SCAN+rVV10 single point, 2 runs (4 atoms): 5 s (49 k-points) and 7 s (64 k-points, spin-polarised) on 4 vCPUs (AMD EPYC).", "r²SCAN+rVV10 relaxation, 2 runs (4 atoms): 13 s (64 k-points, 7 steps) and 13 s (256 k-points, 4 steps) on 4 vCPUs (AMD EPYC).", "r²SCAN+rVV10 single point with band energies, 5 runs (4 atoms, 64 k-points): from 3 s (bands at 12 k-points) to 8 s (bands at 28 k-points) on 4 vCPUs (AMD EPYC), summing to 29 s.", "r²SCAN+rVV10+SOC single point with band energies (4 atoms, 49 k-points, bands at 7 k-points): 7 s on 4 vCPUs (AMD EPYC).", "Together these used 5.5 vCPU-minutes."]}}